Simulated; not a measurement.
{"formula": "Ba4BiIr3O12", "space_group": "C2/m", "property": "a calculation that gave no result", "of": {"calculation": "the analysis of the shells"}, "method": {"name": "the analysis of the shells, for the crystal as relaxed in r²SCAN", "program": "dft"}, "notes": ["The remaining notes are on the crystal's structure and ground state.", "The ground state's band edges weren't searched for again with spin–orbit coupling, so its gap with that may be too wide. The ground state's two gaps alone don't show whether spin–orbit coupling has inverted the bands.", "Without a U, r²SCAN can turn an insulating oxide or halide with moments into a metal.", "The magnetic orders were compared without spin–orbit coupling, which is strong on Ir, and can change which is lowest.", "r²SCAN can give a metal moments that are too large, or that the real one lacks, and can choose the wrong order."], "caution": "The crystal's structure or ground state is in some doubt; see the notes after the results.", "structure": {"cell": {"a": 10.283, "b": 5.903, "c": 29.777, "beta": 93.54}, "sites": [["Ba", "4i", -0.0078, 0, 0.2837], ["Ba", "4i", 0.0008, 0, 0.1297], ["Ba", "4i", 0.3238, 0, 0.9514], ["Ba", "4i", 0.3315, 0, 0.7964], ["Ba", "4i", 0.3323, 0, 0.5369], ["Ba", "4i", 0.343, 0, 0.3825], ["Bi", "2a", 0, 0, 0], ["Bi", "4i", 0.3289, 0, 0.667], ["Ir", "2c", 0, 0, 0.5], ["Ir", "4i", 0.0147, 0, 0.4153], ["Ir", "4i", 0.3185, 0, 0.2516], ["Ir", "4i", 0.3344, 0, 0.1667], ["Ir", "4i", 0.3482, 0, 0.0819], ["O", "4i", 0.1264, 0, 0.6338], ["O", "4i", 0.1628, 0, 0.4649], ["O", "4i", 0.1739, 0, 0.2024], ["O", "4i", 0.2072, 0, 0.0336], ["O", "4i", 0.4548, 0, 0.2988], ["O", "4i", 0.4961, 0, 0.1317], ["O", "8j", 0.058, 0.265, 0.9492], ["O", "8j", 0.0763, 0.2273, 0.5455], ["O", "8j", 0.0951, 0.2652, 0.7883], ["O", "8j", 0.1071, 0.235, 0.3845], ["O", "8j", 0.2243, 0.2409, 0.2825], ["O", "8j", 0.2402, 0.2703, 0.8789]], "relaxed_in": "r²SCAN", "starting_structure": "a measured one from the Crystallography Open Database"}, "ground_state": {"method": "r²SCAN", "program": "dft", "energy_above_hull_meV_per_atom": 1, "magnetic_order": "antiferromagnetic", "kind_of_order_is_decided_in_this_method": false}, "notes_on_the_results": {"notes": ["The DFT code has no result, since this run didn't finish.", "The remaining notes are on the crystal's structure and ground state.", "The magnetic order is undecided, since the lowest states are too close to rank with confidence."]}, "run_times": {"this_calculation": ["r²SCAN single point with density of states, out of memory (120 atoms, 7×7×7 k-mesh, 13×13×13 k-mesh for the density of states, spin-polarised): 69 s on 16 vCPUs (AMD EPYC)."]}}